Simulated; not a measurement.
{"material": "P-31m Ta₂N(0001) on R-3m Ti₅Al₂C₃(0001)", "family": "joints between two conductors", "design": {"substrate": "Ti5Al2C3", "film": "Ta2N", "fit": 1}, "method": "One abrupt interface between two stoichiometric slabs in vacuum, at 0 K, with the film strained to the substrate. Indices are on the axes of each space group's standard setting. Each crystal was relaxed beforehand in r²SCAN+rVV10 in VASP. The learned potential PET-MAD ranked its faces and endings, and with D3 chose the arrangement, and but for magnetic metals and some other magnets set the film's thinning and inner displacements and each slab's far face, which DFT holds as they are. r²SCAN+rVV10 in our DFT code (PAW, 480 eV, dipole correction) relaxed up to 6 Å on each side of the interface, and the same atoms of each slab alone, for up to three pairs of endings. The values are those of the pair with the highest work of separation less the cost of its two cuts, which is the potential's less what the bare slabs gain in DFT.", "check_against_measurements": {"summary": "The works were compared with published values for 30 pairs. The 6 pairs of solid elements, whose values rest on estimated surface energies, were 0.27 J/m² off (root mean square), but the 24 of a metal on a carbide, nitride or boride, mostly measured as liquid drops and then raised by 28% (the median by which the solid metals' calculated surface energies exceed their liquids' measured surface tensions), were 1.3 J/m² too high on average, and their differences hardly beat predicting none (1.15 against 1.26 J/m²). The work functions of 41 faces, nearly all of elements, were 0.31 eV off, and 0.11 eV too low on average. Works between other compounds, and the distance, are unchecked. About a fifth of the library was added after this comparison: most of its magnets, ordered alloys and semimetals, every crystal of over 24 atoms, and those with Pr, Nd or a noble gas.", "properties": {"work of separation": {"bar": "missed, with an error in a change of 1.18 J/m², against a bar of 0.45 and 1.44 for predicting no change", "least_change_taken_as_resolved": "1.45 J/m²"}, "contact potential": {"bar": "missed, with an error in a change of 0.41 eV, against a bar of 0.30 and 0.82 for predicting no change", "least_change_taken_as_resolved": "0.45 eV"}}}, "warnings": ["Nothing tests whether the two crystals would react, or whether this interface could be grown. Other faces, endings or oxygen contents can give very different values."], "substrate": {"formula": "Ti5Al2C3", "space_group": "R-3m", "lattice_lengths_A": [3.061, 3.061, 48.44], "face": "(0001)", "cells_in_the_ending": 1, "outer_planes_before_relaxing": "Ti, C at 1.1 Å, Ti at 2.4 Å", "bare_work_function_eV": 4.82}, "film": {"formula": "Ta2N", "space_group": "P-31m", "lattice_lengths_A": [5.279, 5.279, 4.923], "face": "(0001)", "cells_in_the_ending": 1, "outer_planes_before_relaxing": "N₂, Ta₃ at 1.2 Å, N at 2.5 Å", "note": "The lattice lengths are the unstrained crystal's, and the bare levels the strained film's.", "bare_work_function_eV": 4.86}, "fit": "1 cell of Ta₂N(0001) on 3 of Ti₅Al₂C₃(0001), with [2-1-10] along [10-10], in 24.3 Å² and 57 atoms; the film is strained by +0.4% and +0.4% in the plane and −0.3% along its normal", "values": {"work_of_separation_J_per_m2": 6.05, "shortest_distance_across_A": 2.15, "contact_potential_eV": 0.04}, "standard_errors": {"work_of_separation_J_per_m2": 0.16, "contact_potential_eV": 0.01, "shortest_distance_across_A": 0.02}, "definitions": {"work_of_separation_J_per_m2": "The energy to part the interface into two relaxed slabs, with the film still strained.", "shortest_distance_across_A": "The shortest distance between an atom of the substrate and one of the film.", "contact_potential_eV": "The film's work function less the substrate's, on the bare faces that join.", "standard_errors": "Rough allowances for tied endings, a field in a slab, charge in r²SCAN's bands or a semimetal's gap on the k-mesh. They aren't statistical, and leave out the method's own error."}, "search": ["the learned potential PET-MAD, with D3's dispersion, relaxed 126 placings of 9 pairs of endings, and has a work of separation of 6.86 J/m² for this one", "Ti₅Al₂C₃ ends, before relaxing and in one cell of its face, in Ti, C at 1.1 Å, Ti at 2.4 Å", "Ta₂N ends, before relaxing and in one cell of its face, in N₂, Ta₃ at 1.2 Å, N at 2.5 Å"], "other_endings": ["in the same DFT with Ta₂N ending in N, Ta₃ at 1.2 Å, N at 2.5 Å, which ranks 0.10 J/m² behind: contact potential +0.02 eV and work of separation 5.73 J/m² (its joined cell's furthest atom, of Ti, moved 0.09 Å)", "in the same DFT with Ta₂N ending in Ta₃, N at 1.2 Å, Ta₃ at 2.4 Å, which ranks 0.85 J/m² behind: contact potential +0.08 eV and work of separation 5.19 J/m² (its joined cell's furthest atom, of Ta, moved 0.07 Å)", "another pair of endings ties with the first, in this ranking or in the potential's alone, so its values could have come first"], "bonding": "shortest distance across 2.15 Å (N–Ti, the film's atom first); contacts within 1.17 times their covalent radii and 0.7 Å of both atoms' shortest: N–Ti 24.6 per nm² at 2.15–2.16 Å", "structure": {"cell_A": [[0.0, 5.302, 0.0], [-4.591, -2.651, 0.0], [0.0, 0.0, 43.2]], "symbols": "Al Ti C Ti Al Ti C Ti C Ti Al Ti C Ti Al Ti C Ti C Ti Al Ti C Ti Al Ti C Ti C Ti Ta Ta Ta N Ta Ta Ta N N Ta Ta Ta N Ta Ta Ta N N Ta Ta Ta N Ta Ta Ta N N", "substrate_atoms": 30, "positions_from_the_learned_potential_A": [[-1.52, 0.88, 7.36], [-3.06, -0.0, 9.59], [-3.06, 1.77, 10.75], [-1.53, 0.88, 11.89], [-3.06, 0.0, 14.14], [-1.53, 0.88, 16.43], [-3.06, 1.77, 17.5], [-3.06, 0.0, 18.84], [-1.54, 0.88, 20.06], [-3.06, 1.86, 21.22], [-3.06, 3.53, 7.36], [-4.59, 2.65, 9.59], [-4.59, -0.88, 10.75], [-3.06, 3.53, 11.89], [-4.59, -2.65, 14.14], [-3.06, -1.77, 16.43], [-0.0, 1.77, 17.5], [-4.59, 2.65, 18.8], [-3.06, -1.76, 20.06], [-0.08, 1.72, 21.22], [-4.59, 0.88, 7.36], [-1.53, 2.65, 9.59], [-1.53, 4.42, 10.75], [-4.59, 0.88, 11.89], [-1.53, 2.65, 14.14], [-0.0, 3.53, 16.43], [-1.53, 4.42, 17.5], [-1.53, 2.65, 18.8], [-4.58, 0.88, 20.06], [-1.45, 4.37, 21.22], [-1.47, 4.39, 35.83], [-3.06, 1.84, 35.83], [-0.04, 1.74, 35.84], [-3.06, 0.0, 34.69], [-4.59, 0.88, 33.49], [-3.06, -1.77, 33.49], [-1.53, 0.88, 33.5], [-0.0, -0.0, 32.26], [-1.53, 2.65, 32.26], [-1.53, 4.42, 31.02], [-3.06, 1.77, 31.02], [-0.0, 1.77, 31.02], [-3.06, -0.0, 29.81], [-0.0, 3.53, 28.6], [-3.06, 3.53, 28.6], [-1.53, 0.88, 28.6], [-0.0, -0.0, 27.36], [-1.53, 2.65, 27.36], [-1.53, 4.41, 26.12], [-3.06, 1.77, 26.13], [-0.01, 1.76, 26.12], [-3.06, 0.0, 24.93], [-0.01, 3.53, 23.72], [-3.07, 3.53, 23.72], [-1.53, 0.88, 23.72], [-0.0, 5.3, 22.5], [-1.53, 2.65, 22.5]], "relaxed_positions_A": [[-1.52, 0.88, 7.36], [-3.06, -0.0, 9.59], [-3.06, 1.77, 10.75], [-1.53, 0.88, 11.89], [-3.06, 0.0, 14.14], [-1.53, 0.88, 16.43], [-3.06, 1.77, 17.5], [-3.06, 0.0, 18.85], [-1.54, 0.88, 20.06], [-3.06, 1.86, 21.21], [-3.06, 3.53, 7.36], [-4.59, 2.65, 9.59], [-4.59, -0.88, 10.75], [-3.06, 3.53, 11.89], [-4.59, -2.65, 14.14], [-3.06, -1.77, 16.43], [-0.01, 1.77, 17.5], [-4.59, 2.65, 18.8], [-3.06, -1.76, 20.06], [-0.08, 1.72, 21.21], [-4.59, 0.88, 7.36], [-1.53, 2.65, 9.59], [-1.53, 4.42, 10.75], [-4.59, 0.88, 11.89], [-1.53, 2.65, 14.14], [0.0, 3.53, 16.43], [-1.53, 4.42, 17.5], [-1.53, 2.65, 18.8], [-4.59, 0.88, 20.06], [-1.46, 4.37, 21.21], [-1.47, 4.39, 35.86], [-3.06, 1.84, 35.85], [-0.04, 1.75, 35.86], [-3.06, 0.0, 34.72], [-4.59, 0.88, 33.52], [-3.06, -1.76, 33.52], [-1.53, 0.88, 33.52], [-0.0, 0.0, 32.28], [-1.53, 2.65, 32.28], [-1.53, 4.42, 31.05], [-3.06, 1.77, 31.05], [-0.0, 1.77, 31.04], [-3.06, 0.0, 29.84], [-0.0, 3.53, 28.63], [-3.06, 3.53, 28.63], [-1.53, 0.88, 28.63], [-0.0, 0.0, 27.38], [-1.53, 2.65, 27.38], [-1.53, 4.42, 26.14], [-3.07, 1.78, 26.14], [-0.01, 1.77, 26.14], [-3.06, 0.0, 24.94], [-0.01, 3.54, 23.73], [-3.06, 3.52, 23.73], [-1.52, 0.89, 23.73], [0.0, 5.3, 22.51], [-1.53, 2.65, 22.51]], "largest_force_eV_per_A": 0.071}, "run_times": ["structure search with the learned potential PET-MAD and D3 (57 atoms): 172 s on 16 vCPUs (AMD EPYC).", "r²SCAN+rVV10 relaxation of a slab in our DFT code, 7 runs (27 to 57 atoms): 37 to 254 s each on 16 vCPUs (AMD EPYC, Intel Xeon).", "r²SCAN+rVV10 single point of a slab in our DFT code, 7 runs (27 to 57 atoms): 35 to 145 s each on 16 vCPUs (AMD EPYC, Intel Xeon)."]}